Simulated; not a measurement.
{"material": "amorphous SiO₂/largely crystalline HfO₂ with an oxide layer of 50% Bi and 50% Rb", "family": "dipole layers between amorphous silica and largely crystalline hafnia", "design": {"dopant": "Rb", "codopant": "Bi", "share": 50}, "added_cations_1e14_per_cm2": {"Bi": 3.63, "Rb": 3.63}, "method": "Learned potentials made this structure. NEP89 quenched the two films, and PET-MAD relaxed them, and then, with every mass set to 25 u, melted the middle of the stack at 5000 K, held it at 3200 K for 4.5 ps, cooled it to 1400 K in 9 ps and then to 100 K, and relaxed it. r²SCAN at 500 eV (PAW, Γ point, dipole correction) then relaxed it for up to 12 steps, towards 0.12 eV/Å. Atoms tagged 0 stayed where the potentials put them, and those tagged 2 moved as one body. The undoped stacks' and crystalline oxides' values were calculated beforehand in the DFT code, with the same PAW files. A threshold shift is the vacuum step of a blank, which is the same stack with a layer of HfO₂, less this stack's.", "check_against_measurements": "This method missed its check: for six elements, differences between mean shifts were 0.32 V off, where 0.25 was allowed and predicting no change gives 0.44. That supports a large change's direction, and not its size. The other quantities are unchecked. No measured shift was compared for Bi. No measured shift was compared for Rb.", "limits": "There is no silicon channel, gate metal or fixed charge, and the layer was put at the interface by hand. The potentials have no explicit long-range electrostatics. PET-MAD's energies favour large dipoles more than r²SCAN's do, so it probably exaggerates differences between layers. The slab's free faces can set its gap. The melt's height is fixed by an assumed volume for each oxide, which the added thickness mostly repeats.", "note": "This is one small glass. Its step scatters from glass to glass by 0.6 to 1.2 V, depending on the layer, so only the mean of many is a prediction. A state's shares are as the DFT code divides it among the atoms, and another division would give other shares.", "zero_of_the_shifts": "The blank only adds HfO₂ to HfO₂, which should shift nothing, yet its vacuum step lies 0.26 ± 0.05 V from that of the stack with no layer, for an unknown cause. So the zero of these shifts is unsure by about that much, and those from the blank were mostly more negative than the measured ones.", "threshold_shift_of_all_cells_V": {"mean": -1.422, "standard_error": 0.084, "cells": 125, "mean_from_the_stack_with_no_layer": -1.171}, "r2SCAN": {"vacuum_step_hafnia_less_silica_eV": 1.317, "slab_gap_eV": 2.693, "highest_filled_state_shares": {"Si": 0.0, "O": 0.78, "Hf": 0.05, "Bi": 0.17, "Rb": 0.0}, "lowest_empty_state_shares": {"Si": 0.31, "O": 0.66, "Hf": 0.0, "Bi": 0.01, "Rb": 0.01}, "threshold_shift_V": -2.943, "largest_force_left_eV_per_angstrom": 0.115, "dopants": {"Bi": {"effective_coordination_number": 3.32, "oxygen_bond_angstrom": 2.16, "share_of_its_oxygens_on_Si": 0.29, "share_of_its_oxygens_on_Hf": 0.71}, "Rb": {"effective_coordination_number": 6.86, "oxygen_bond_angstrom": 2.938, "share_of_its_oxygens_on_Si": 0.67, "share_of_its_oxygens_on_Hf": 0.41}}, "Si_O_Si_bridges": 45, "oxygens_on_one_Si": 6, "O_O_bonds": 0}, "structure_from_the_learned_potentials": {"cell_angstrom": [10.5, 10.5, 30.0], "elements": "Si Si O O Si O O Si O Si Si Si O O O O Si Si O O O O Si O O O O O Si O Si O O O O O Si O Si O Si O O O O O O O O O Si O Si Si Si Si O Si O O O O O Si Si O O O O O O Si O O O O O O Hf O O O O O Hf O O Hf O Hf O O Hf O O O Hf Hf O Hf Hf O O Hf O O O O Hf Hf O Hf Hf Hf O O O O Hf O O O O O O O Hf O Hf Hf O O Hf O O O O Hf Hf Hf O Hf O O O Bi O Bi O Rb O Bi O Bi O O Rb Rb O Rb", "tags": "1001111011100101110100101010010110101001110001111110100011100001001110101122122121122222211111211212222112122221212111122211111121222121212111221111111111111111", "positions_angstrom": [[6.3, 4.047, 13.55], [10.06, 7.42, 6.56], [2.42, 7.739, 7.698], [3.496, 8.002, 10.033], [9.826, 1.113, 13.399], [0.707, 3.396, 9.796], [6.332, 3.937, 10.549], [6.4, 3.985, 7.106], [5.637, 9.298, 10.215], [2.878, 1.26, 12.238], [6.72, 1.096, 12.905], [7.18, 6.887, 6.253], [9.618, 8.591, 7.611], [2.961, 2.688, 12.876], [2.889, 2.609, 8.622], [0.916, 9.695, 10.603], [10.172, 3.064, 11.014], [7.771, 4.194, 9.888], [6.654, 5.325, 6.163], [10.255, 4.344, 12.005], [2.307, 5.9, 5.902], [6.117, 7.909, 5.523], [5.232, 4.988, 11.068], [0.992, 3.598, 7.096], [3.924, 4.479, 10.28], [8.722, 7.001, 5.694], [9.234, 6.528, 13.124], [6.251, 1.048, 8.67], [8.091, 9.01, 7.976], [5.182, 4.878, 12.663], [3.432, 8.661, 8.548], [2.467, 1.212, 10.656], [4.214, 0.324, 12.362], [0.709, 1.144, 8.543], [8.738, 2.945, 10.239], [4.889, 4.062, 7.675], [8.913, 5.257, 12.294], [2.571, 5.163, 8.377], [4.986, 8.916, 6.148], [1.505, 8.164, 12.728], [1.69, 0.269, 9.599], [8.216, 1.188, 13.422], [0.806, 8.001, 5.656], [0.138, 6.085, 7.32], [6.625, 2.439, 6.525], [6.178, 10.216, 13.66], [6.808, 0.851, 11.281], [7.786, 4.271, 12.936], [10.36, 1.789, 11.973], [8.409, 5.5, 10.668], [4.902, 8.008, 10.852], [2.778, 10.134, 8.541], [0.94, 9.603, 12.282], [1.266, 2.675, 8.431], [3.678, 4.028, 8.742], [6.469, 0.862, 7.045], [5.571, 6.545, 10.643], [4.676, 9.613, 13.346], [5.967, 2.44, 13.378], [7.447, 4.266, 8.305], [7.717, 10.283, 6.989], [4.834, 8.659, 7.754], [3.55, 8.438, 5.461], [6.633, 0.045, 9.911], [1.484, 5.181, 7.151], [7.299, 7.582, 7.739], [1.826, 0.262, 12.981], [7.961, 9.66, 9.463], [10.332, 1.654, 14.798], [5.354, 0.035, 6.12], [4.839, 8.253, 12.433], [2.321, 7.546, 6.083], [2.847, 7.78, 20.822], [0.362, 5.731, 18.334], [3.611, 4.323, 24.488], [6.056, 7.817, 24.536], [7.984, 6.118, 19.03], [6.376, 6.065, 22.724], [7.493, 0.817, 23.003], [2.676, 2.411, 18.758], [3.655, 6.062, 22.527], [0.106, 0.622, 17.423], [7.955, 2.706, 16.103], [8.91, 9.565, 22.527], [7.494, 4.316, 23.009], [8.864, 7.817, 24.484], [3.61, 0.818, 24.479], [2.244, 7.814, 23.005], [6.051, 0.813, 24.528], [6.015, 2.814, 16.709], [2.465, 0.888, 20.904], [2.844, 6.08, 14.742], [9.027, 9.507, 20.447], [4.94, 0.852, 20.484], [8.858, 0.819, 24.48], [7.887, 9.599, 18.74], [1.606, 4.236, 18.358], [10.158, 6.065, 24.112], [0.876, 3.599, 16.554], [2.245, 4.316, 23.01], [4.909, 9.563, 24.107], [6.375, 2.567, 22.721], [1.13, 9.566, 22.725], [6.452, 4.661, 19.544], [5.633, 2.742, 18.931], [6.055, 4.312, 24.539], [8.178, 1.947, 18.575], [8.903, 2.57, 22.527], [4.907, 6.064, 24.115], [2.241, 0.817, 23.008], [3.654, 2.573, 22.529], [9.771, 2.28, 16.854], [7.496, 7.815, 23.009], [3.911, 2.559, 20.368], [1.126, 6.064, 22.718], [10.315, 8.143, 20.009], [4.883, 4.323, 20.792], [7.627, 8.041, 20.9], [9.044, 2.332, 20.308], [8.862, 4.323, 24.485], [3.658, 9.563, 22.523], [1.124, 2.566, 22.718], [7.693, 0.814, 20.867], [5.325, 9.258, 19.25], [7.874, 4.011, 20.788], [10.287, 0.655, 20.375], [1.306, 0.889, 19.025], [6.454, 7.481, 16.979], [10.157, 9.564, 24.114], [3.587, 5.945, 20.343], [0.806, 7.813, 24.535], [0.8, 0.817, 24.537], [4.906, 2.566, 24.114], [0.031, 2.934, 18.987], [0.805, 4.313, 24.535], [2.28, 4.361, 20.696], [3.614, 7.816, 24.477], [3.649, 9.649, 20.324], [10.156, 2.566, 24.112], [6.774, 7.847, 18.955], [5.96, 0.875, 17.13], [6.427, 0.676, 19.055], [6.38, 9.564, 22.715], [8.904, 6.067, 22.527], [6.201, 4.574, 15.043], [4.987, 5.994, 16.491], [10.016, 9.976, 13.006], [2.064, 7.96, 14.815], [3.83, 9.146, 14.613], [1.092, 6.434, 10.522], [5.423, 6.482, 19.646], [2.456, 3.782, 14.8], [2.47, 9.85, 18.781], [9.843, 6.125, 20.146], [6.278, 4.694, 17.537], [4.094, 3.321, 16.018], [8.743, 5.695, 16.195], [7.936, 9.815, 15.952], [3.257, 5.44, 18.368], [7.956, 8.437, 12.078]]}, "structure_after_r2SCAN": {"cell_angstrom": [10.5, 10.5, 30.0], "elements": "Si Si O O Si O O Si O Si Si Si O O O O Si Si O O O O Si O O O O O Si O Si O O O O O Si O Si O Si O O O O O O O O O Si O Si Si Si Si O Si O O O O O Si Si O O O O O O Si O O O O O O Hf O O O O O Hf O O Hf O Hf O O Hf O O O Hf Hf O Hf Hf O O Hf O O O O Hf Hf O Hf Hf Hf O O O O Hf O O O O O O O Hf O Hf Hf O O Hf O O O O Hf Hf Hf O Hf O O O Bi O Bi O Rb O Bi O Bi O O Rb Rb O Rb", "tags": "1001111011100101110100101010010110101001110001111110100011100001001110101122122121122222211111211212222112122221212111122211111121222121212111221111111111111111", "positions_angstrom": [[6.33, 4.046, 13.492], [10.06, 7.42, 6.56], [2.42, 7.739, 7.698], [3.514, 8.009, 10.031], [9.862, 1.087, 13.316], [0.7, 3.407, 9.775], [6.322, 3.924, 10.504], [6.4, 3.985, 7.106], [5.659, 9.287, 10.187], [2.911, 1.246, 12.194], [6.743, 1.086, 12.893], [7.18, 6.887, 6.253], [9.618, 8.591, 7.611], [3.025, 2.697, 12.75], [2.889, 2.609, 8.622], [0.932, 9.671, 10.583], [10.16, 3.027, 10.973], [7.776, 4.183, 9.88], [6.654, 5.325, 6.163], [10.245, 4.276, 11.993], [2.307, 5.9, 5.902], [6.117, 7.909, 5.523], [5.246, 4.984, 11.04], [0.992, 3.598, 7.096], [3.92, 4.488, 10.271], [8.722, 7.001, 5.694], [9.296, 6.504, 13.059], [6.251, 1.048, 8.67], [8.091, 9.01, 7.976], [5.186, 4.865, 12.626], [3.432, 8.661, 8.548], [2.494, 1.192, 10.615], [4.227, 0.283, 12.325], [0.709, 1.144, 8.543], [8.732, 2.92, 10.191], [4.889, 4.062, 7.675], [8.935, 5.238, 12.241], [2.571, 5.163, 8.377], [4.986, 8.916, 6.148], [1.561, 8.178, 12.738], [1.684, 0.257, 9.594], [8.254, 1.164, 13.35], [0.806, 8.001, 5.656], [0.138, 6.085, 7.32], [6.625, 2.439, 6.525], [6.202, 10.211, 13.636], [6.8, 0.862, 11.263], [7.788, 4.25, 12.815], [10.364, 1.716, 11.857], [8.438, 5.488, 10.619], [4.926, 8.006, 10.842], [2.778, 10.134, 8.541], [0.976, 9.589, 12.263], [1.266, 2.675, 8.431], [3.678, 4.028, 8.742], [6.469, 0.862, 7.045], [5.577, 6.537, 10.604], [4.699, 9.602, 13.34], [6.002, 2.435, 13.365], [7.447, 4.266, 8.305], [7.717, 10.283, 6.989], [4.834, 8.659, 7.754], [3.55, 8.438, 5.461], [6.642, 0.044, 9.909], [1.484, 5.181, 7.151], [7.299, 7.582, 7.739], [1.831, 0.283, 12.936], [7.974, 9.668, 9.456], [10.406, 1.673, 14.668], [5.354, 0.035, 6.12], [4.889, 8.24, 12.42], [2.321, 7.546, 6.083], [3.041, 7.72, 20.594], [0.538, 5.677, 18.115], [3.807, 4.244, 24.262], [6.252, 7.738, 24.309], [8.166, 6.039, 18.81], [6.572, 5.986, 22.497], [7.689, 0.738, 22.777], [2.88, 2.35, 18.538], [3.851, 5.983, 22.301], [0.269, 0.6, 17.225], [8.095, 2.791, 15.961], [9.106, 9.486, 22.3], [7.689, 4.237, 22.783], [9.06, 7.738, 24.258], [3.806, 0.739, 24.252], [2.44, 7.735, 22.779], [6.247, 0.733, 24.302], [6.151, 2.794, 16.548], [2.662, 0.814, 20.663], [2.798, 6.113, 14.653], [9.239, 9.442, 20.232], [5.138, 0.777, 20.261], [9.053, 0.74, 24.254], [8.09, 9.533, 18.522], [1.801, 4.204, 18.252], [10.354, 5.986, 23.886], [1.076, 3.528, 16.423], [2.44, 4.237, 22.783], [5.105, 9.484, 23.881], [6.571, 2.488, 22.495], [1.326, 9.486, 22.499], [6.633, 4.607, 19.37], [5.854, 2.672, 18.732], [6.251, 4.233, 24.313], [8.399, 1.876, 18.37], [9.099, 2.491, 22.301], [5.103, 5.984, 23.889], [2.437, 0.738, 22.782], [3.85, 2.494, 22.302], [9.903, 2.27, 16.749], [7.692, 7.736, 22.783], [4.114, 2.472, 20.157], [1.321, 5.985, 22.492], [10.508, 8.074, 19.751], [5.058, 4.254, 20.578], [7.834, 7.965, 20.668], [9.246, 2.258, 20.127], [9.058, 4.244, 24.259], [3.853, 9.484, 22.296], [1.32, 2.486, 22.492], [7.89, 0.738, 20.637], [5.52, 9.201, 19.029], [8.072, 3.938, 20.573], [10.491, 0.579, 20.151], [1.515, 0.821, 18.804], [6.647, 7.445, 16.778], [10.352, 9.485, 23.888], [3.792, 5.9, 20.151], [1.002, 7.734, 24.309], [0.996, 0.738, 24.31], [5.102, 2.486, 23.888], [0.222, 2.891, 18.831], [1.0, 4.234, 24.309], [2.448, 4.318, 20.439], [3.809, 7.737, 24.251], [3.838, 9.577, 20.098], [10.351, 2.487, 23.886], [6.969, 7.794, 18.769], [6.167, 0.842, 16.908], [6.628, 0.603, 18.843], [6.576, 9.485, 22.489], [9.099, 5.988, 22.3], [6.303, 4.641, 14.946], [5.1, 6.037, 16.387], [10.039, 9.944, 12.961], [2.072, 7.979, 14.852], [3.847, 9.148, 14.595], [1.455, 6.176, 10.9], [5.612, 6.441, 19.453], [2.543, 3.775, 14.72], [2.67, 9.782, 18.535], [10.013, 6.066, 19.933], [6.333, 4.685, 17.385], [4.228, 3.277, 15.826], [8.895, 5.664, 16.039], [8.162, 9.745, 15.811], [3.443, 5.423, 18.16], [7.965, 8.421, 12.09]]}, "run_times": ["melt and quench of 2 cells with the learned potential PET-MAD, 64 runs (160 atoms): 1,852 to 6,949 s each on 4 vCPUs (AMD EPYC, Intel Xeon).", "r²SCAN relaxation, 125 runs (160 atoms): 99 to 931 s each on 16 vCPUs (AMD EPYC, Intel Xeon).", "HSE06 single point, 3 runs (160 atoms): 389 to 431 s each on 16 vCPUs (AMD EPYC)."]}